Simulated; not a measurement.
{"formula": "HfCoGa", "space_group": "P-62m", "property": "surface energy and work function", "of": {"face": "(1 0 -1 0)", "terminations": ["half a plane of Ga, with HfCoGa at 1.62 Å beneath it as cut", "half a plane of Ga, with Co at 0.40 Å beneath it as cut"]}, "method": {"name": "r²SCAN on a slab", "program": "dft", "known_error": "In our r²SCAN tests on four faces of Fe and Ni, work functions were 0.25 to 1.0 eV too low, and Fe's mean surface energy matched measurement; other magnets' are untested."}, "notes": ["The slab was started in the crystal's magnetic order, and no other was tried at the face.", "The surface stress is rough: in our test on one face of a metal, it went from 0.8 to 1.9 N/m with the mesh and the thickness.", "The moments are sizes, for each element's outermost atoms, however deep those lie. Each is within a sphere whose radius is about 0.4 of its atom's shortest bond, so a change in that bond at the face changes the value by that alone.", "The cut leaves half of one plane on each side, and a face that ends in a whole plane can have very different values.", "The slab's two sides differ, so its energy and stress are their means, and any pair of numbers is in the order of the terminations.", "The slab is bare and stoichiometric. A learned potential (PET-OMat) chose its cut and starting positions, from which r²SCAN relaxed it, with its middle held. A reconstruction may have been missed, and no other thickness was tried.", "The values leave out spin–orbit coupling.", "The remaining notes are on the crystal's structure and ground state.", "r²SCAN can give a metal moments that are too large, or that the real one lacks, and can choose the wrong order."], "caution": "The crystal's structure or ground state is in some doubt; see the notes after the results.", "structure": {"cell": {"a": 6.967, "c": 3.229}, "sites": [["Hf", "3f", 0.398, 0, 0], ["Co", "1a", 0, 0, 0], ["Co", "2d", "1/3", "2/3", 0.5], ["Ga", "3g", 0.7329, 0, 0.5]], "relaxed_in": "r²SCAN", "starting_structure": "a calculated one from the Materials Project", "slab": {"atoms": 36, "thickness_A": 12.1, "surface_cell": {"a": 3.23, "b": 13.93, "gamma": 90.0}}}, "values": {"mean_surface_energy_J_per_m2": 2.21, "work_function_eV": [4.33, 4.33], "mean_tensile_surface_stress_averaged_over_directions_N_per_m": 1.6, "outer_atoms_move_out_from_slab_middle_A": [{"Ga": -0.33}, {"Ga": 0.03}], "moment_within_spheres_of_topmost_atoms_μB": [{"Co": 1.17}, {"Co": 1.44}], "their_moment_within_spheres_in_the_crystal_μB": [{"Co": 0.9}, {"Co": 0.87}]}, "ground_state": {"method": "r²SCAN", "program": "dft", "energy_above_hull_meV_per_atom": 0, "magnetic_order": "ferrimagnetic", "kind_of_order_is_decided_in_this_method": false}, "notes_on_the_results": {"notes": ["The cut breaks 22.2 Hf–Ga (2.84 to 2.94 Å), 13.3 Co–Ga (2.46 to 2.59 Å) and 13.3 Hf–Co (2.67 to 2.77 Å) bonds per nm², for the two new faces together.", "Another cut of this face gives 2.17 J/m², as the mean of its two sides.", "Another cut of this face gives 2.22 J/m².", "The remaining notes are on the crystal's structure and ground state.", "The magnetic order is undecided, since most of the net moment is that of Co spins, alone or in chains or layers, on which the other spins' couplings largely cancel, and no order was obtained that differs only in that these alternate."]}, "run_times": {"this_property": ["The learned potential PET-OMat, first guess at the structure, which DFT may not use (9 atoms): 9 s on 4 vCPUs (AMD EPYC).", "The learned potential PET-OMat, screening and relaxations of candidate slabs, 3 runs (at most 96 atoms): from 75 s (1 face) to 4.2 min (10 faces) on 16 vCPUs (AMD EPYC), summing to 7.4 min.", "r²SCAN relaxation in a fixed cell, 6 runs (spin-polarised, cell with vacuum): from 2.0 min (18 atoms, 72 k-points, 6 steps) to 13 min (45 atoms, 25 k-points, 8 steps) on 16 vCPUs (AMD EPYC), summing to 37 min.", "r²SCAN single point, 10 runs (spin-polarised): from 75 s (9 atoms, 1,496 k-points) to 18 min (45 atoms, 64 k-points, cell with vacuum) on 16 vCPUs, summing to 50 min.", "r²SCAN single point (9 atoms, 1,792 k-points, spin-polarised): 10 s on one H100 GPU.", "Together these used 25 vCPU-hours and 10 s of an H100.", "These runs were for 6 cuts of its faces together."]}}